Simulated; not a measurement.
{"formula": "Mg2V2O7", "space_group": "P-1", "property": "Seebeck coefficient against doping and temperature", "of": {"carriers": "electrons"}, "method": {"name": "Boltzmann equation at a constant relaxation time, on r²SCAN's bands with spin–orbit coupling", "program": "The DFT code and BoltzTraP2 26.3.1", "known_error": "In our only tests with gaps over 1 eV in r²SCAN, on three oxides and TiCoSb, whose gaps reach 2.2 eV, it fell short of all 14 measured coefficients, typically by a third. Our checks add no k-points between the lines that a note describes, so a value can occasionally be off by several times what they show, above all where many bands cross near an edge, as in a supercell."}, "notes": ["Each mass is that of one parabolic band with as many electrons and the same conductivity or Seebeck coefficient.", "The values without an axis are for grains of all orientations side by side. In so low a symmetry the axes are the conductivity's principal ones, which are found anew at each doping and temperature.", "While one sign of carrier conducts, the coefficient depends on how the relaxation time changes with energy, and not on its length. The second set of values has scattering in proportion to the density of states, which in doped crystals missed measurements by more, nearly always falling short, and sometimes had the wrong sign.", "Doping only moves the Fermi level in the static crystal's bands, which is crude at 10²¹ per cm³. Phonon drag and polarons are left out, and whether the crystal can be so doped or so heated isn't calculated.", "The remaining notes are on the crystal's structure and ground state.", "A real form can lie above another if it is made at high pressure or temperature. DFT can also misrank two forms, as r²SCAN puts rutile above anatase, and hcp Co above bcc.", "In our tests on thirteen oxides of pentavalent V, the gap in r²SCAN was from 13% narrower than the measured one to 30% wider, and more often wider."], "caution": "Some of these results are doubtful; see the notes after them.", "structure": {"cell": {"a": 4.93, "b": 5.407, "c": 10.593, "alpha": 101.01, "beta": 102.38, "gamma": 98.56}, "sites": [["Mg", "2i", 0.012, 0.2896, 0.084], ["Mg", "2i", 0.0738, 0.2869, 0.5832], ["V", "2i", 0.3575, 0.2905, 0.8634], ["V", "2i", 0.4621, 0.1524, 0.3598], ["O", "2i", 0.1325, 0.4599, 0.7863], ["O", "2i", 0.1925, 0.0784, 0.933], ["O", "2i", 0.2095, 0.0543, 0.4379], ["O", "2i", 0.2642, 0.6147, 0.5402], ["O", "2i", 0.2929, 0.5813, 0.0449], ["O", "2i", 0.317, 0.2636, 0.2345], ["O", "2i", 0.3981, 0.1193, 0.7096]], "relaxed_in": "r²SCAN", "starting_structure": "a measured one from the Crystallography Open Database"}, "values": {"net_doping_per_cm3": [1e+18, 1e+19, 1e+20, 1e+21], "seebeck_coefficient_microvolt_per_K": {"300 K": [-738, -539, -341, -144], "600 K": [-801, -603, -404, -207], "900 K": [-835, -636, -438, -239]}, "seebeck_coefficient_with_scattering_by_density_of_states_microvolt_per_K": {"300 K": [-709, -511, -312, -116], "600 K": [-774, -575, -377, -179], "900 K": [-811, -612, -414, -215]}, "seebeck_coefficient_by_axis_microvolt_per_K": {"best conducting": {"300 K": [-734, -536, -338, -142], "600 K": [-795, -596, -398, -201], "900 K": [-829, -631, -432, -234]}, "second": {"300 K": [-730, -532, -334, -148], "600 K": [-816, -618, -419, -223], "900 K": [-848, -650, -452, -253]}, "third": {"300 K": [-753, -555, -355, -146], "600 K": [-797, -599, -401, -203], "900 K": [-829, -631, -432, -233]}}, "conductivity_over_relaxation_time_1e18_per_ohm_m_s": {"300 K": [0.0024, 0.024, 0.23, 2.0], "600 K": [0.0014, 0.014, 0.13, 1.2], "900 K": [0.00092, 0.0092, 0.091, 0.85]}, "conductivity_over_relaxation_time_by_axis_1e18_per_ohm_m_s": {"best conducting": {"300 K": [0.0037, 0.037, 0.36, 3.1], "600 K": [0.002, 0.02, 0.2, 1.8], "900 K": [0.0013, 0.013, 0.13, 1.2]}, "second": {"300 K": [0.0019, 0.019, 0.18, 1.6], "600 K": [0.0011, 0.011, 0.11, 1.0], "900 K": [0.0008, 0.008, 0.079, 0.75]}, "third": {"300 K": [0.0016, 0.016, 0.16, 1.4], "600 K": [0.00095, 0.0095, 0.094, 0.84], "900 K": [0.00063, 0.0063, 0.062, 0.57]}}, "fermi_level_above_the_conduction_band_bottom_eV": {"300 K": [-0.17, -0.11, -0.06, 0.02], "600 K": [-0.4, -0.28, -0.16, -0.04], "900 K": [-0.65, -0.47, -0.29, -0.1]}, "conductivity_mass_in_electron_masses": {"300 K": [12, 12, 12, 14], "600 K": [21, 21, 21, 23], "900 K": [31, 31, 31, 33]}, "seebeck_mass_in_electron_masses": {"300 K": [6.6, 6.6, 6.5, 5.8], "600 K": [5.4, 5.4, 5.4, 5.1], "900 K": [4.7, 4.7, 4.7, 4.5]}, "highest_power_factor_over_relaxation_time_1e10_W_per_m_K2_s": {"300 K": 4.5, "600 K": 5.2, "900 K": 4.9}, "doping_at_that_power_factor_per_cm3": {"300 K": 6e+20, "600 K": 1e+21, "900 K": 1e+21}, "seebeck_coefficient_at_that_power_factor_microvolt_per_K": {"300 K": -190, "600 K": -207, "900 K": -239}, "gap_of_these_bands_eV": 3.11}, "ground_state": {"method": "r²SCAN", "program": "dft", "energy_above_hull_meV_per_atom": 9, "magnetic_order": "none"}, "notes_on_the_results": {"notes": ["The electrons are so heavy that they may hop rather than move in bands, which the calculation assumes.", "The bands have a gap of 3.11 eV, against a gap of 3.12 eV without spin–orbit coupling.", "Within 0.3 eV of their bottom, the conduction bands have minima at the zone-boundary point k = (0, 0, 0.5) (one valley), at the zone-boundary point k = (0, 0.5, 0) (one valley, 0.12 eV higher) and at a point near k = (0.12, 0.14, −0.36) (2 valleys, 0.20 eV higher). Here k is in the reciprocal axes of the conventional cell. Valleys with a barrier of under 15 meV between them count as one. Where two bands cross, the interpolation can make the crossing look like a valley.", "The sums count the calculated bands' states within 1.2 eV of the band edges, with BoltzTraP2's limit on the Fermi function's argument (fd._FD_XMAX) set to 60. For the second set, our script finds the mean squared velocity at each energy in bins of 0.005 meV, on up to eight randomly shifted k-meshes.", "BoltzTraP2 interpolated the bands from 374 k-points that symmetry leaves distinct, and misses further points near the edges by about 1 meV. The crystal's lattice planes lie up to 10.1 Å apart, so each k-point near a band edge was put on a line of 12 across the zone, at right angles to those planes. As a check, the sums were repeated with lines of half as many, and with a Fourier series that is smoother from one line to the next, each time with other random shifts. That changes the given tables of Seebeck coefficients and conductivities by 2% or less, with a coefficient's size taken as at least 86 μV/K and at most 500.", "The highest power factor is sought among the dopings of 10¹⁷ to 10²¹ per cm³ that give the coefficient the carriers' own sign, and leave the Fermi level within 0.5 eV of the gap. At 600 and 900 K it is still rising at one of those limits.", "The remaining notes are on the crystal's structure and ground state.", "The crystal lies 9 meV per atom above another structure of this formula, a measured one (COD 9009746) in space group P2_1/c."]}, "run_times": {"this_property": ["r²SCAN+SOC single point with band energies, 4 runs (22 atoms, 40 k-points): from 26 s (bands at 47 k-points) to 2.9 min (bands at 144 k-points) on 16 vCPUs, summing to 5.9 min.", "BoltzTraP2, band interpolation and Boltzmann transport, 3 runs (22 atoms, 21 bands): from 23 s (188 irreducible k-points) to 25 s (374 irreducible k-points) on 4 vCPUs (AMD EPYC), summing to 73 s.", "BoltzTraP2, band interpolation and search for valleys (22 atoms, 21 bands, 92 irreducible k-points): 3 s on 4 vCPUs (AMD EPYC).", "Together these used 99 vCPU-minutes."]}}